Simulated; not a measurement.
{"formula": "Mg2CdO3", "space_group": "P-3m1", "property": "point defect", "of": {"defect": "Al on Mg's site"}, "method": {"name": "HSE06 supercell at one k-point, with the atoms held where r²SCAN left them after a search in PBEsol, and corrected for its size", "program": "VASP 6.6.1, with our DFT code for the band gap and the permittivities, and pydefect 0.10.1 for the correction"}, "notes": ["Charges from +1 to −1 were calculated, in a supercell of 72 atoms whose images lie 9.9 Å apart. There, at one mean-value k-point, away from Γ, VASP relaxed ten defect structures with PBEsol, and then, with r²SCAN, the best at each charge that the defect held. A relaxation stops, often at its first step in the second functional, once it is predicted to gain under 4 meV more in the first or 8 meV in the second, and that gain is counted. One that runs out of steps may have up to 50 meV left. The size correction (after Kumagai and Oba) uses a static permittivity of 12.3 to 13.3 by axis.", "Only the nearest neighbours are listed, so longer bonds may be left out.", "The remaining notes are on the crystal's structure and ground state.", "The gap in r²SCAN is typically 20 to 30% too narrow, by our tests."], "caution": "Some of these results are doubtful; see the notes after them.", "values": {"host_band_gap_eV": 3.65, "stable_charges": [1, 0], "further_charges_may_be_stable": true, "transition_levels": [{"charges": "+1/0", "above_valence_band_eV": 3.62, "below_conduction_band_eV": 0.03, "kind": "shallow donor"}]}, "structure": {"cell": {"a": 3.08, "c": 7.702}, "sites": [["Mg", "2d", "1/3", "2/3", 0.344], ["Cd", "1a", 0, 0, 0], ["O", "1b", 0, 0, 0.5], ["O", "2d", "1/3", "2/3", 0.8055]], "relaxed_in": "r²SCAN", "starting_structure": "a calculated one from the Open Quantum Materials Database"}, "ground_state": {"method": "r²SCAN", "program": "our DFT code", "energy_above_hull_meV_per_atom": 53, "magnetic_order": "none"}, "notes_on_the_results": {"notes": ["VASP then ran HSE06 on two of the defect's structures and on the perfect cell, with the atoms held. Those are the states that were stable in r²SCAN or might become so, and the hybrid hasn't tested any other charge. The valence-band top is the perfect cell's highest level, moved by r²SCAN's step from its k-point to the true top, and the gap of 3.6 eV is HSE06's by our DFT code.", "As the Fermi level rises through the gap, the defect's charge goes from +1 to 0. (+1/0) is shallow: no deeper state of its electron was found, and a hydrogen-like model with a calculated band mass of 0.33 free-electron masses binds it by roughly 0.026 eV. No negative state was found to be stable in the gap.", "Counting from the valence-band top, the study from r²SCAN's energies, in the same gap, has (+1/0) shallow, about 0.026 eV from the conduction-band bottom by a hydrogen-like model.", "At a charge of +1, it has 6 O at 1.96 to 2.00 Å, where Mg had 6 O at 2.12 to 2.15 Å.", "In HSE06 some of the charge is in a band at a charge of 0, so that state is left out.", "At a charge of −1 the extra electrons spread widely from each of the search's usual starting structures that settled in PBEsol, whose conduction band lies too low. So four distorted starting structures were relaxed again at a k-point where that band lies 0.57 eV higher. None gave a settled structure with those electrons localised in the gap. A DX centre isn't ruled out.", "These further numbers aren't settled. A state at a charge of 0 isn't counted, since some of the charge is in a band. If it is counted, then by HSE06's own states, at +1 and 0, (+1/0) lies 0.28 eV inside the conduction band. The energy of so spread an electron depends on the cell. At its one k-point, the perfect crystal's lowest empty level lies 0.69 eV above the conduction-band bottom, and the electron gains up to 0.17 eV by exchange with itself.", "A shallow level's depth isn't the hybrid's own, since the model takes its mass and permittivity from the study in r²SCAN. HSE06 often makes so wide a gap too narrow, by a few tenths of an eV or, in the widest, by over 2 eV, so levels may lie further from one edge or both than is given, and one just inside the true gap may be missed."], "on_the_method": {"known_error": "Twenty donors' levels were 0.13 eV from measured ones on average, but the eight deeper than 0.1 eV were 0.3 off and the worst 1.2."}}, "run_times": {"this_property": ["Our DFT code, r²SCAN single point (6 atoms, 144 k-points): 4 s on 4 vCPUs (Intel Xeon 6975P-C).", "Our DFT code, HSE06 single point with band energies (6 atoms, 144 k-points, bands at 3 k-points): 22 s on 16 vCPUs (Intel Xeon).", "Our DFT code, r²SCAN single point with band energies (6 atoms, 400 k-points, bands at 4 k-points): 8 s on 4 vCPUs (Intel Xeon).", "Our DFT code, r²SCAN DFPT Γ-point phonons, permittivity and Born charges with their ground state (6 atoms, 243 k-points, further k-points of its own for the field's response): 14 s on 16 vCPUs (AMD EPYC).", "pydefect, finite-size charge corrections, 10 runs: 2 to 3 s each on 4 vCPUs, summing to 22 s.", "Its runs, timed or not, include those on the perfect crystal, and the semilocal search for the defect's structures."]}}